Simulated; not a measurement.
{"subject": "A step of wet etching: the Si–C bond of SiF₃–CH₂CH₂SiH₃, attacked in water by H₃O⁺ (hydrolysis), with 3 further water molecules", "context": "The cluster is a free molecule that stands for one site of SiC or SiCO, with no lattice to hold it. The etchant is met in acid baths. Clusters and etchants are crossed systematically, so this needn't be a workable etch, and one step's rate isn't a film's etch rate.", "cluster_smiles": "F[Si:1](F)(F)[CH2:2]C[SiH3]", "etchant_smiles": "[OH3+:3]", "numbered_atoms": "1 is the centre, 2 leaves it, and 3 or an atom like it attacks. Protons on N, O, S and halogens are free to move, so the names are of the starting forms.", "total_charge": 1, "method": {"search": "A learned potential (OrbMol-v2), with a correction for the solvent that we fitted to DFT, searched at random for the complexes, intermediates and saddles, with protons passing directly or by way of the other molecules. It kept only paths on which the named etchant breaks the named bond, though a water may bind the centre too, and which leave the cluster's other bonds whole. So an attack by another of the molecules, on another bond or on a capping group may be faster. Most of that search ran on a quicker network that we taught to copy the potential, which then refined the lowest. All structures are closed shells, so no path by way of radicals, or of the solid's own electrons and holes, was searched.", "structures_and_vibrations": "B3LYP-D4 in PySCF, in a C-PCM continuum of water with SMD's radii (but at least 2 Å for metals), then converged the lowest candidates, followed each saddle downhill to both its ends by relaxations in short steps, and gave the vibrations, by differences of its forces. Its basis is def2-SVP on H to F, and def2-TZVP on heavier atoms without the main groups' f functions, with diffuse functions on N, chalcogens and halogens. Every structure, vibration and energy here is from DFT or beyond. ", "energies": "Final energies are single points by PySCF, in the def2-TZVPD basis with density fitting, in SMD's continuum of water at 25 °C, with SMD18's radii for Br and I and at least 2 Å for each metal. Elements past Kr have def2's scalar-relativistic core potentials, and there is no other relativity, no spin–orbit coupling and no counterpoise correction. The second continuum is C-PCM, with 1.2 times the van der Waals radii (1.32 Å for H, and at least 2.4 Å for metals) and no surface tensions. The values in a vacuum are on the same structures. There most ions with two or more negative charges don't bind their last electrons, which only the basis holds in. CCSD(T) is a composite estimate of its basis limit in a vacuum, with ωB97M-V's solvation energy added: Hartree–Fock in quadruple zeta, MP2's correlation extrapolated from triple and quadruple zeta (both by PySCF), and Psi4's DLPNO-CCSD(T) less its local MP2 in triple zeta, with its normal cut-offs, but for a tight one on pairs and looser ones on triples. The bases are jun-cc-pV(n+d)Z for H, B to F and Al to Cl, cc-pwCVnZ for the d block, and aug-cc-pwCVnZ less its highest diffuse shell for the heavier p block, with core potentials from Cu on. The d block's outer cores and the heavier p block's d shells are correlated, and other cores are frozen. On 14 small reactions of ours, the local approximation was 0.014 eV (0.6% of their mean size) from canonical CCSD(T) on average, and at most 0.04 eV (3%), and bound every complex a little too weakly.", "charges_and_bond_orders": "Charges, Wiberg's bond orders (both in intrinsic atomic orbitals) and frontier levels are ωB97M-V's in SMD. Atoms are numbered by their lines in that point's own structure, and angles are in degrees.", "free_energies": "A free energy adds to each method's energy the zero-point and thermal terms of a rigid rotor and harmonic oscillator, with Grimme's free-rotor entropy for soft modes, at 1 mol/L. Each state is the lowest arrangement that was found for it, with no symmetry number or entropy of conformers, so values are for one bond. Changes of conformer and of hydrogen bonds, the moves of protons away from an intermediate's centre or within the reactants' and products' complexes, and a metal's uptake of water are all taken to be fast.", "barriers_and_rates": "The barrier is the largest rise in free energy along the path, from the separate reactants, their complex, or any intermediate that is reached before that rise's top. B3LYP-D4, with estimated thermal terms, judges which minima off the path are so reached. But where such a minimum seemed deep enough to raise the barrier, and its way in lay within about 30 kJ/mol of that top, ωB97M-V at 25 °C settles it for all methods. Every method's barrier is along the path that is lowest by ωB97M-V, which needn't be its own lowest. Rates are Eyring's, with no tunnelling or recrossing. The continuum is that of pure water at 25 °C at every temperature, which is a rough stand-in for a hot or concentrated bath, and its own entropy is counted in the energy. Bringing molecules together costs a gas's entropy here, so a barrier from the separate reactants probably grows too fast with temperature, by roughly 15 kJ/mol in 100 K, and these rates give no reliable activation energy."}, "known_errors": "These calculations missed their check against measurements, in every method. On 31 measured rates of molecules in water, ωB97M-V's barriers are 13 kJ/mol (17%) off on average, which is over a hundredfold in rate. It orders 49 of 53 clearly different pairs of molecules' rates rightly, but its differences are about as far off as the measured ones are large. Against 19 etch rates of Si, Ge and their compounds, each taken as one site's barrier, it's 27 kJ/mol (30%) off, and orders only 16 of 21 clear pairs rightly, so it doesn't predict selectivities. Its 22 activation energies are 30 kJ/mol (51%) too low on average. No molecule tested an oxidation, fluoride's attack on Si, or any bond of Si or Ge but Si–O, and nothing tested HfO₂, ZrO₂, a low-k film or any III–V compound but AlN. H₃O⁺ has to stay beside the bond, and one of its own few waters attacks, so its barrier is probably higher than in a bath. Water's own path also runs in such a bath, so a barrier above water's doesn't mean that this etchant slows the step. In our own tests, three new searches in place of the one, with an earlier and less thorough way of following them up, moved 102 barriers by 4 kJ/mol (6%) on average, 13 of them by over 10, and by at most 26. Converging and vibrating the structures again in a triple-zeta basis on every atom moved 21 smaller cases' barriers by 1.2 kJ/mol (1.4%) on average, and by at most 4. The forces leave out the grid's response. Adding it, on a finer grid, moved 34 structures' free energies by 0.3 kJ/mol on average (0.4% of a typical barrier), and by at most 3.", "separate_reactants": {"about": "The zero of every level is the cluster alone at 1 mol/L, and the etchant together with its waters at 1 mol/L, each in the continuum.", "cluster": {"centre": "Si2", "centre's_charge": 2.04, "centre's_neighbours": [{"atoms": "Si2–C5", "group": "CH₂(C), which leaves", "length_ang": 1.825, "bond_order": 0.82, "charge": -0.77}, {"atoms": "Si2–F1", "group": "F", "length_ang": 1.599, "bond_order": 0.66, "charge": -0.57, "hydrogen_bonds_accepted": 0, "angle_from_the_leaving_atom": 113}, {"atoms": "Si2–F3", "group": "F", "length_ang": 1.599, "bond_order": 0.66, "charge": -0.57, "hydrogen_bonds_accepted": 0, "angle_from_the_leaving_atom": 114}, {"atoms": "Si2–F4", "group": "F", "length_ang": 1.6, "bond_order": 0.66, "charge": -0.57, "hydrogen_bonds_accepted": 0, "angle_from_the_leaving_atom": 113}], "highest_filled_eV": -10.532, "lowest_empty_eV": 0.855}, "etchant_with_its_waters": {"molecules": "H₃O⁺ + 3 H₂O", "highest_filled_eV": -12.24, "imaginary_modes_counted_as_real_per_cm": ["30i"]}}, "mechanism": "associative: the centre takes a new group, and the bond breaks afterwards", "lowest_path_found": [{"point": "the reactants' complex", "molecules": "Si₂C₂H₇F₃ + H₃O⁺ + 3 H₂O", "free_energy_at_25_C_kJ_per_mol": {"ωB97M-V": 38.9, "PBE0-D3(BJ)": 36.9, "r²SCAN-D4": 37.8, "LC-ωPBE-D3(BJ)": 40.8, "ωB97M-V in C-PCM": 44.7}, "energy_without_thermal_terms_by_ωB97M-V_kJ_per_mol": -19.3, "centre": "Si2", "centre's_charge": 2.02, "centre's_neighbours": [{"atoms": "Si2–C5", "group": "CH₂(C), which leaves", "length_ang": 1.828, "bond_order": 0.82, "charge": -0.76}, {"atoms": "Si2–F1", "group": "F", "length_ang": 1.605, "bond_order": 0.65, "charge": -0.58, "hydrogen_bonds_accepted": 0, "angle_from_the_leaving_atom": 111}, {"atoms": "Si2–F3", "group": "F", "length_ang": 1.597, "bond_order": 0.66, "charge": -0.57, "hydrogen_bonds_accepted": 0, "angle_from_the_leaving_atom": 116}, {"atoms": "Si2–F4", "group": "F", "length_ang": 1.604, "bond_order": 0.64, "charge": -0.56, "hydrogen_bonds_accepted": 1, "angle_from_the_leaving_atom": 115}], "imaginary_modes_counted_as_real_per_cm": ["19i"]}, {"point": "saddle 1", "what": "Between the two ends of its descents, Si2–O11 forms.", "unstable_mode_per_cm": "120i", "that_mode_mostly_changes": ["Si2–O11"], "free_energy_at_25_C_kJ_per_mol": {"ωB97M-V": 61.9, "PBE0-D3(BJ)": 64.3, "r²SCAN-D4": 61.7, "LC-ωPBE-D3(BJ)": 65.3, "ωB97M-V in C-PCM": 76.3}, "energy_without_thermal_terms_by_ωB97M-V_kJ_per_mol": -5.6, "note": "By ωB97M-V, with the thermal terms, it lies under a neighbouring minimum, and so is no barrier from that side.", "centre": "Si2", "centre's_charge": 1.96, "centre's_neighbours": [{"atoms": "Si2–C5", "group": "CH₂(C), which leaves", "length_ang": 1.849, "bond_order": 0.8, "charge": -0.73}, {"atoms": "Si2–F1", "group": "F", "length_ang": 1.611, "bond_order": 0.64, "charge": -0.57, "hydrogen_bonds_accepted": 0, "angle_from_the_leaving_atom": 123}, {"atoms": "Si2–F3", "group": "F", "length_ang": 1.647, "bond_order": 0.58, "charge": -0.61, "hydrogen_bonds_accepted": 0, "angle_from_the_leaving_atom": 101}, {"atoms": "Si2–F4", "group": "F", "length_ang": 1.627, "bond_order": 0.61, "charge": -0.57, "hydrogen_bonds_accepted": 1, "angle_from_the_leaving_atom": 120}, {"atoms": "Si2–O11", "group": "OH₂", "length_ang": 2.216, "bond_order": 0.24, "charge": -0.73, "hydrogen_bonds_accepted": 0, "angle_from_the_leaving_atom": 86}], "other_imaginary_modes_counted_as_real_per_cm": ["12i"]}, {"point": "intermediate 1", "what": "an adduct", "molecules": "Si₂C₂H₉OF₃ + H₃O⁺ + 2 H₂O", "free_energy_at_25_C_kJ_per_mol": {"ωB97M-V": 64.8, "PBE0-D3(BJ)": 67.1, "r²SCAN-D4": 65.5, "LC-ωPBE-D3(BJ)": 67.3, "ωB97M-V in C-PCM": 85.3}, "energy_without_thermal_terms_by_ωB97M-V_kJ_per_mol": -9.6, "centre": "Si2", "centre's_charge": 1.95, "centre's_neighbours": [{"atoms": "Si2–C5", "group": "CH₂(C), which leaves", "length_ang": 1.86, "bond_order": 0.77, "charge": -0.73}, {"atoms": "Si2–F1", "group": "F", "length_ang": 1.626, "bond_order": 0.62, "charge": -0.59, "hydrogen_bonds_accepted": 0, "angle_from_the_leaving_atom": 120}, {"atoms": "Si2–F3", "group": "F", "length_ang": 1.67, "bond_order": 0.56, "charge": -0.63, "hydrogen_bonds_accepted": 0, "angle_from_the_leaving_atom": 98}, {"atoms": "Si2–F4", "group": "F", "length_ang": 1.629, "bond_order": 0.61, "charge": -0.59, "hydrogen_bonds_accepted": 0, "angle_from_the_leaving_atom": 120}, {"atoms": "Si2–O9", "group": "OH₂", "length_ang": 2.011, "bond_order": 0.33, "charge": -0.71, "hydrogen_bonds_accepted": 0, "angle_from_the_leaving_atom": 92}]}, {"point": "saddle 2", "what": "Between the two ends of its descents, Si2–O9 forms, Si2–C5 breaks, H23 moves from O9 to C5 and H26 moves from O11 to O10.", "unstable_mode_per_cm": "1223i", "that_mode_mostly_changes": ["O9–H23", "C5–H23"], "free_energy_at_25_C_kJ_per_mol": {"ωB97M-V": 182.0, "PBE0-D3(BJ)": 175.3, "r²SCAN-D4": 161.1, "LC-ωPBE-D3(BJ)": 179.0, "ωB97M-V in C-PCM": 197.1}, "energy_without_thermal_terms_by_ωB97M-V_kJ_per_mol": 115.6, "centre": "Si2", "centre's_charge": 1.98, "centre's_neighbours": [{"atoms": "Si2–C5", "group": "CH₃(C), which leaves", "length_ang": 2.043, "bond_order": 0.45, "charge": -0.69}, {"atoms": "Si2–F1", "group": "F", "length_ang": 1.663, "bond_order": 0.54, "charge": -0.62, "hydrogen_bonds_accepted": 0, "angle_from_the_leaving_atom": 88}, {"atoms": "Si2–F3", "group": "F", "length_ang": 1.674, "bond_order": 0.53, "charge": -0.63, "hydrogen_bonds_accepted": 0, "angle_from_the_leaving_atom": 86}, {"atoms": "Si2–F4", "group": "F", "length_ang": 1.63, "bond_order": 0.61, "charge": -0.59, "hydrogen_bonds_accepted": 0, "angle_from_the_leaving_atom": 114}, {"atoms": "Si2–O9", "group": "OH₂", "length_ang": 3.032, "bond_order": 0, "charge": -0.66, "hydrogen_bonds_accepted": 1, "angle_from_the_leaving_atom": 59}, {"atoms": "Si2–O11", "group": "OH", "length_ang": 1.681, "bond_order": 0.67, "charge": -0.82, "hydrogen_bonds_accepted": 1, "angle_from_the_leaving_atom": 131}], "other_changing_bonds": [{"atoms": "C5–H23", "length_ang": 1.345, "bond_order": 0.44}, {"atoms": "O9–H23", "length_ang": 1.315, "bond_order": 0.33}, {"atoms": "O10–H26", "length_ang": 1.046, "bond_order": 0.61}, {"atoms": "O11–H26", "length_ang": 1.467, "bond_order": 0.21}]}, {"point": "the products' complex", "molecules": "SiHOF₃ + SiC₂H₈ + H₃O⁺ + 2 H₂O", "energy_without_thermal_terms_by_ωB97M-V_kJ_per_mol": -93.8, "centre": "Si2", "centre's_charge": 2.14, "centre's_neighbours": [{"atoms": "Si2–C5", "group": "CH₃(C), which leaves", "length_ang": 4.404, "bond_order": 0, "charge": -0.47}, {"atoms": "Si2–F1", "group": "F", "length_ang": 1.583, "bond_order": 0.66, "charge": -0.57, "hydrogen_bonds_accepted": 0}, {"atoms": "Si2–F3", "group": "F", "length_ang": 1.585, "bond_order": 0.66, "charge": -0.57, "hydrogen_bonds_accepted": 0}, {"atoms": "Si2–F4", "group": "F", "length_ang": 1.588, "bond_order": 0.66, "charge": -0.57, "hydrogen_bonds_accepted": 0}, {"atoms": "Si2–O11", "group": "OH", "length_ang": 1.589, "bond_order": 0.82, "charge": -0.9, "hydrogen_bonds_accepted": 1}]}], "barrier": {"range_over_the_methods_kJ_per_mol": 36.0, "that_range_as_percent_of_ωB97M-V's_barrier": 20, "by_ωB97M-V_it_runs": "from the separate reactants to saddle 2", "its_parts_by_ωB97M-V_kJ_per_mol": {"energy_in_a_vacuum": 187.2, "the_continuum": -71.5, "zero_point_energy": 4.5, "thermal_enthalpy": -7.0, "minus_T_times_entropy": 68.8}, "the_same_rise_by_the_structures'_B3LYP-D4_kJ_per_mol": 188.9}, "rates": [{"celsius": 25, "barrier_by_ωB97M-V_kJ_per_mol": 182.0, "log10_of_the_rate_per_second_with_1_mol_per_L_of_etchant": {"ωB97M-V": -19.1, "PBE0-D3(BJ)": -17.9, "r²SCAN-D4": -15.4, "LC-ωPBE-D3(BJ)": -18.6, "ωB97M-V in C-PCM": -21.7}, "log10_of_the_dilute_rate_constant_from_the_separate_reactants_by_ωB97M-V_L_per_mol_s": -19.1}, {"celsius": 80, "barrier_by_ωB97M-V_kJ_per_mol": 194.2, "log10_of_the_rate_per_second_with_1_mol_per_L_of_etchant": {"ωB97M-V": -15.9, "PBE0-D3(BJ)": -14.9, "r²SCAN-D4": -12.8, "LC-ωPBE-D3(BJ)": -15.4, "ωB97M-V in C-PCM": -18.1}}, {"celsius": 160, "barrier_by_ωB97M-V_kJ_per_mol": 211.7, "log10_of_the_rate_per_second_with_1_mol_per_L_of_etchant": {"ωB97M-V": -12.6, "PBE0-D3(BJ)": -11.8, "r²SCAN-D4": -10.1, "LC-ωPBE-D3(BJ)": -12.2, "ωB97M-V in C-PCM": -14.4}}], "net_reaction": {"about": "That bond's reaction with the neutral reagent, between separate molecules in the continuum with no explicit water, each at 1 mol/L but for water, which is pure. Against eight measured equilibria, ωB97M-V's net reactions are 28 kJ/mol (109%) too favourable for the four in which HF replaces a borate's OH, and 6 (47%) off on average for the rest.", "smiles": "F[Si](F)(F)CC[SiH3] + O >> CC[SiH3] + O[Si](F)(F)F", "free_energy_at_25_C_kJ_per_mol": {"ωB97M-V": -92.7, "PBE0-D3(BJ)": -87.3, "r²SCAN-D4": -98.2, "LC-ωPBE-D3(BJ)": -86.6, "CCSD(T)": -96.0, "ωB97M-V in C-PCM": -100.1}, "energy_without_thermal_terms_by_ωB97M-V_kJ_per_mol": -78.2}, "other_saddles_or_held_points": {"about": "These are the structures' own B3LYP-D4 energies, with no thermal terms, above the reactants' complex. None is on the paths above.", "list": [{"between": ["intermediate 1", "an adduct"], "is_a_saddle": true, "energy_kJ_per_mol": 59.5, "changing_bonds_ang": ["Si–O 2.69"]}, {"between": ["intermediate 1", "an adduct"], "is_a_saddle": true, "energy_kJ_per_mol": 95.6, "changing_bonds_ang": ["O–H 2.83"]}, {"between": ["the products' complex", "an adduct"], "is_a_saddle": true, "energy_kJ_per_mol": 169.0, "changing_bonds_ang": ["Si–C 2.11", "C–H 1.33", "O–H 1.33"]}]}, "starts_in_the_search": 8824, "series": ["SiF₃ bound to a bridging C, in which what changes is the group that leaves", "SiF₃–CH₂CH₂SiH₃ with each etchant"], "structures_ang": {"the separate cluster": ["F 0.059 -1.820 2.422", "Si 0.938 -0.571 1.947", "F 1.244 0.261 3.278", "F 2.342 -1.196 1.503", "C 0.139 0.411 0.633", "C -0.160 -0.407 -0.647", "Si -0.964 0.615 -2.005", "H -0.785 0.840 1.060", "H 0.802 1.268 0.416", "H -0.828 -1.255 -0.419", "H 0.766 -0.844 -1.056", "H -1.222 -0.224 -3.205", "H -0.077 1.743 -2.395", "H -2.255 1.181 -1.533"], "the reactants' complex": ["F -2.513 1.695 -2.304", "Si -2.202 0.950 -0.917", "F -3.485 1.260 -0.019", "F -2.273 -0.603 -1.312", "C -0.600 1.503 -0.233", "C 0.579 1.290 -1.214", "Si 2.210 1.972 -0.580", "O -2.072 -0.783 1.662", "O 0.024 -2.462 -1.472", "O 2.047 -1.171 2.121", "O -0.041 -2.262 1.095", "H -0.426 0.984 0.721", "H -0.722 2.573 0.013", "H 0.375 1.771 -2.186", "H 0.718 0.216 -1.424", "H 2.110 3.436 -0.341", "H 2.574 1.330 0.714", "H 3.303 1.713 -1.552", "H 2.839 -1.729 2.044", "H -1.961 -0.260 2.472", "H -2.887 -1.293 1.799", "H -0.695 -1.892 -1.794", "H 0.831 -2.092 -1.865", "H 0.021 -2.318 0.074", "H 2.290 -0.329 1.697", "H 0.804 -1.818 1.464", "H -0.845 -1.679 1.337"], "saddle 1": ["F -2.025 2.680 1.902", "Si -0.742 2.085 1.131", "F 0.286 3.311 1.520", "F -0.778 2.433 -0.458", "C 0.224 0.628 1.734", "C 1.305 0.210 0.704", "Si 2.276 -1.308 1.227", "O -1.398 -1.887 -0.315", "O -0.246 1.018 -2.855", "O 0.018 -1.424 -2.405", "O -2.270 0.606 0.508", "H 0.702 0.932 2.680", "H -0.441 -0.215 1.971", "H 2.014 1.036 0.526", "H 0.848 -0.015 -0.273", "H 3.297 -1.663 0.206", "H 2.961 -1.082 2.527", "H 1.349 -2.463 1.387", "H -0.896 -2.305 0.406", "H -2.138 -2.491 -0.498", "H -0.523 -1.648 -1.562", "H -0.059 -0.382 -2.585", "H -0.399 1.515 -2.028", "H 0.549 1.411 -3.252", "H 0.951 -1.637 -2.224", "H -2.912 0.924 -0.148", "H -1.954 -0.269 0.175"], "intermediate 1": ["F -0.745 2.226 -2.577", "Si -1.145 1.849 -1.046", "F -2.743 2.285 -1.265", "F -0.928 2.982 0.105", "C -1.409 0.073 -0.563", "C -1.675 -0.080 0.956", "Si -1.833 -1.868 1.500", "O 1.868 -0.543 -2.110", "O 0.848 1.673 -0.843", "O 2.115 -1.406 0.286", "O 1.844 0.797 1.563", "H -0.543 -0.535 -0.863", "H -2.275 -0.306 -1.131", "H -0.862 0.373 1.547", "H -2.594 0.458 1.247", "H -2.936 -2.554 0.775", "H -0.569 -2.600 1.198", "H -2.089 -1.972 2.961", "H 2.692 -0.518 -2.625", "H 1.257 0.775 2.338", "H 1.222 -1.017 -2.662", "H 1.244 0.962 -1.403", "H 1.166 1.484 0.074", "H 1.390 -2.023 0.506", "H 2.015 -1.129 -0.702", "H 2.685 1.172 1.876", "H 2.000 -0.557 0.859"], "saddle 2": ["F -1.582 0.994 0.162", "Si -1.369 -0.130 1.368", "F -0.977 -1.267 2.532", "F -2.210 0.763 2.441", "C 0.623 0.319 1.320", "C 1.312 1.286 0.343", "Si 2.752 2.231 1.099", "O -0.191 -0.816 -2.732", "O 0.576 -1.741 -0.309", "O -2.627 -1.156 -1.992", "O -2.281 -1.237 0.493", "H 0.216 0.908 2.172", "H 1.329 -0.332 1.864", "H 0.587 2.013 -0.052", "H 1.698 0.731 -0.528", "H 3.793 1.290 1.590", "H 3.365 3.130 0.086", "H 2.293 3.053 2.250", "H 1.520 -1.971 -0.285", "H 0.084 -1.303 -3.527", "H 0.073 0.108 -2.881", "H 0.384 -1.431 -1.236", "H 0.391 -0.744 0.528", "H -1.690 -0.983 -2.369", "H -3.199 -0.405 -2.238", "H -2.533 -1.177 -0.951", "H -2.339 -2.136 0.855"], "the products' complex": ["F -2.990 2.155 0.262", "Si -2.421 1.028 1.218", "F -1.448 1.717 2.263", "F -3.650 0.493 2.069", "C 1.951 0.523 1.354", "C 1.754 0.538 -0.169", "Si 1.114 2.157 -0.863", "O -0.313 -2.130 1.074", "O 0.109 -2.573 -1.591", "O -1.366 -0.747 -2.228", "O -1.729 -0.101 0.340", "H 1.004 0.713 1.883", "H 2.671 1.292 1.680", "H 1.049 -0.254 -0.471", "H 2.704 0.311 -0.684", "H 0.847 2.037 -2.322", "H -0.153 2.571 -0.204", "H 2.096 3.258 -0.660", "H 0.083 -2.514 -0.601", "H -0.797 -2.826 1.549", "H 0.450 -1.909 1.634", "H 1.033 -2.412 -1.847", "H 2.333 -0.452 1.699", "H -0.645 -1.586 -1.993", "H -0.909 -0.064 -2.752", "H -1.589 -0.345 -1.343", "H -1.187 -0.881 0.705"]}, "run_times": ["search by a learned potential (OrbMol-v2) plus a model of solvation (27 atoms): 546 s on 32 vCPUs (AMD EPYC).", "convergence of saddles, with the descents to their ends, by B3LYP-D4 in C-PCM water, in PySCF, 6 runs (27 atoms): 544 to 1,073 s each on 8 vCPUs (AMD EPYC).", "relaxation of the lowest candidates by B3LYP-D4 in C-PCM water, in PySCF, 3 runs (27 atoms): 487 to 547 s each on 8 vCPUs (AMD EPYC).", "vibrations by B3LYP-D4 in C-PCM water, in PySCF, 6 runs (14 to 27 atoms): 145 to 1,586 s each on 16 vCPUs (AMD EPYC, Intel Xeon).", "def2-TZVPD single points in PySCF, in four functionals in SMD water, and in ωB97M-V also in C-PCM and a vacuum, 13 runs (3 to 27 atoms): 18 to 1,150 s each on 4 vCPUs (AMD EPYC).", "search by a learned potential (OrbMol-v2) plus a model of solvation, 3 runs (11 to 14 atoms): 21 to 310 s each on 16 vCPUs (AMD EPYC).", "relaxation of the lowest candidates by B3LYP-D4 in C-PCM water, in PySCF, 5 runs (3 to 14 atoms): 15 to 107 s each on 4 vCPUs (AMD EPYC).", "vibrations by B3LYP-D4 in C-PCM water, in PySCF, 4 runs (3 to 13 atoms): 7 to 149 s each on 4 vCPUs (AMD EPYC, Intel Xeon).", "search by a learned potential (OrbMol-v2) plus a model of solvation, 2 runs (3 to 6 atoms): 10 to 93 s each on 4 vCPUs (AMD EPYC)."]}